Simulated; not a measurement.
{"formula": "Ti3O5", "space_group": "C2/c", "property": "dielectric response", "method": {"name": "PBEsol+U (U = 4 eV on Ti) perturbation theory, at 0 K, in its magnetic order", "program": "dft", "known_error": "In our tests of PBEsol on magnetic insulators, nearly all with a U, the electronic permittivity was typically 17% above the measured one (17 crystals, whose mean errors ran from 5 to 40%), and the static one typically 15% off, mostly too high, and at worst by about 43% (19, many measured at room temperature)."}, "notes": ["The indices and the reflectance, at normal incidence, hold well below the gap and above the vibrations, and the polarisability is by Clausius and Mossotti's relation. A single permittivity is a mean over directions, and the single index and the reflectance follow from the mean electronic permittivity. The principal indices are listed lowest first, and the birefringence is their spread.", "Tensors have x along a and y in the plane of a and b, and a Born tensor is that of the atom at its site's listed position, with a row for each direction of the field. An element's sites are numbered in the structure's order.", "The listed frequencies are harmonic, at Γ and transverse, with each degenerate set given once. Stability away from Γ wasn't calculated.", "The remaining notes are on the crystal's structure and ground state.", "r²SCAN+U can choose the wrong magnetic order, or give one to a crystal that really has none.", "A U can give moments to a compound with one d electron that really has none, as it does the metal SrVO₃, and VO₂, whose ions really pair."], "caution": "Some of these results are doubtful; see the notes after them.", "structure": {"cell": {"a": 10.406, "b": 5.056, "c": 7.191, "beta": 112.79}, "sites": [["Ti", "4a", 0, 0, 0], ["Ti", "8f", 0.1324, 0.4899, 0.227], ["O", "4e", 0, 0.1877, 0.25], ["O", "8f", 0.0744, 0.3348, 0.942], ["O", "8f", 0.1849, 0.147, 0.6538]], "relaxed_in": "r²SCAN+U (U = 1.4 eV on Ti)", "starting_structure": "a measured one from the Crystallography Open Database"}, "values": {"static_permittivity": 38.5, "electronic_permittivity": 5.88, "ionic_permittivity": 32.7, "refractive_index": 2.43, "principal_refractive_indices": [2.321, 2.469, 2.483], "birefringence": 0.162, "reflectance_below_the_gap": 0.173, "electronic_polarisability_Å3_per_formula_unit": 13.1, "static_permittivity_tensor": [[26.6, 0, -7.7], [0, 23.9, 0], [-7.7, 0, 65.0]], "electronic_permittivity_tensor": [[5.87, 0, 0.38], [0, 6.1, 0], [0.38, 0, 5.68]], "born_charges_e": [{"site": "Ti1", "mean": 5.95, "tensor": [[5.44, -0.53, 0.6], [0.19, 6.5, 0.37], [0.67, 0.01, 5.89]]}, {"site": "Ti2", "mean": 3.63, "tensor": [[4.18, -0.71, 0.53], [-0.45, 3.4, -0.06], [0.56, -0.38, 3.32]]}, {"site": "O1", "mean": -2.61, "tensor": [[-2.2, 0, 0.96], [0, -2.65, 0], [0.78, 0, -2.99]]}, {"site": "O2", "mean": -2.53, "tensor": [[-1.98, -0.65, 0.19], [-0.55, -2.93, 0.18], [0.31, 0.54, -2.67]]}, {"site": "O3", "mean": -2.77, "tensor": [[-3.82, 0.22, -1.5], [0.29, -2.39, -0.29], [-1.59, -0.32, -2.1]]}], "infrared_active_frequencies_cm-1": [82, 172, 200, 211, 229, 252, 261, 286, 300, 320, 323, 382, 387, 390, 411, 424, 429, 449, 457, 491, 526, 541, 631, 656], "permittivity_that_each_adds": [16.6, 0.77, 0.61, 0.21, 0.03, 0.59, 2.02, 0.46, 2.18, 1.14, 0.0, 0.01, 2.46, 2.15, 0.11, 1.04, 0.38, 0.1, 0.81, 0.02, 0.4, 0.08, 0.44, 0.01], "other_optical_frequencies_cm-1": [156, 187, 226, 236, 268, 301, 330, 331, 345, 404, 406, 429, 431, 465, 498, 515, 521, 546, 560, 683, 739], "highest_polar_longitudinal_frequency_cm-1": 827}, "measured": ["Measured on Ti3O5 (C2/m): refractive index 2.19 (at 589 nm, least principal value).", "Measured on Ti3O5 (C2/m): refractive index 2.32 (at 589 nm, greatest principal value)."], "ground_state": {"method": "r²SCAN+U", "program": "dft", "energy_above_hull_meV_per_atom": 5, "magnetic_order": "ferromagnetic", "kind_of_order_is_decided_in_this_method": false}, "notes_on_the_results": {"notes": ["Perturbation theory here doesn't take r²SCAN+U with spin, so the crystal was relaxed again in PBEsol+U, with a U of 4 eV on Ti. These results are for that crystal, and the structure that is given is the one from which it began. The new cell is 1.4% larger, and its gap on the k-mesh is 1.14 eV.", "Of the 32.7 that the ions add to the mean permittivity, 16.6 comes from the vibration at 82 cm⁻¹ (kinetic energy 93% Ti). The polar vibrations' mean frequency, weighted by what each adds and taken over inverse squares, is 110 cm⁻¹.", "The lowest optical vibration's kinetic energy is 93% Ti, and the highest one's 94% O.", "With so narrow a gap the electronic permittivity can be far off.", "The structure's symmetry forbids piezoelectricity.", "The remaining notes are on the crystal's structure and ground state.", "The crystal lies 5 meV per atom above another structure of this formula, one from the Materials Project in space group C2/m.", "The magnetic order is undecided, since the lowest states are too close to rank with confidence."]}, "run_times": {"this_property": ["PBEsol+U single point, 4 runs (16 atoms, spin-polarised): from 6 s (30 k-points, light settings) to 20 s (60 k-points) on 4 vCPUs (AMD EPYC), summing to 48 s.", "PBEsol+U single point (16 atoms, 240 k-points, spin-polarised): 13 s on 16 vCPUs (AMD EPYC).", "PBEsol+U search for the lowest filling of the orbitals, 2 runs (16 atoms, 15 k-points, spin-polarised, light settings): 18 to 68 s each on 4 vCPUs (Intel Xeon).", "PBEsol+U relaxation (16 atoms, 108 k-points, spin-polarised, 8 steps): 40 s on 16 vCPUs (AMD EPYC).", "PBEsol+U single point with band energies, 3 runs (16 atoms, 240 k-points, spin-polarised): from 18 s (bands at 15 k-points) to 26 s (bands at 27 k-points) on 16 vCPUs (AMD EPYC), summing to 69 s.", "PBEsol+U DFPT Γ-point phonons, permittivity and Born charges with their ground state (16 atoms, 135 k-points, 240-point k-mesh for the field's response in a reduced basis, spin-polarised): 31 min on 16 vCPUs (AMD EPYC).", "Together these used 8.9 vCPU-hours."]}}